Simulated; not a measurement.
{"formula": "Cs3InSb2", "space_group": "Ibam", "property": "Mössbauer parameters", "of": {"nucleus": "121Sb"}, "method": {"name": "r²SCAN+rVV10", "program": "dft", "known_error": "In our tests its isomer shifts missed 16 measured ones by 0.5 mm/s on average, and its quadrupole couplings missed 83 measured ones of various elements, three of them Sb's, by 10% in the median."}, "notes": ["The parameters are for atoms at rest. Velocities are for the γ ray of 37.13 keV. The coupling is eQVzz, for the ground level's tabulated quadrupole moment Q of −543 mb (Stone, IAEA, INDC(NDS)-0833, 2021).", "The isomer shift is against InSb, from the density at the nucleus by a straight line that is fitted to the measured shifts of 16 sites. In our tests that line put InSb itself at +0.47 mm/s, and not at zero. How well it ranks similar crystals hasn't been tested.", "Spin–orbit coupling is left out, which can move the gradients at and beside In and Sb. In our tests it moved some heavy elements' by next to nothing, and Bi's in Bi₂Se₃ by over half.", "The remaining notes are on the crystal's structure and ground state.", "Without spin–orbit coupling, a narrow gap in r²SCAN+rVV10 of a compound of Sb, Te, Hg or Tl can be too wide as well as too narrow."], "structure": {"cell": {"a": 8.871, "b": 16.301, "c": 7.633}, "sites": [["Cs", "4a", 0, 0, 0.25], ["Cs", "8j", 0.2215, 0.3293, 0], ["In", "4b", 0.5, 0, 0.25], ["Sb", "8j", 0.1782, 0.5955, 0]], "relaxed_in": "r²SCAN+rVV10", "starting_structure": "a calculated one from the Open Quantum Materials Database"}, "values": {"sites": {"Sb": {"isomer_shift_mm_per_s": 0.34, "quadrupole_coupling_mm_per_s": 11.52, "Vzz_1e21_V_per_m2": -26.3, "asymmetry": 0.2, "Vzz_axis": "at 88° to its shortest bond (to In)"}}}, "ground_state": {"method": "r²SCAN+rVV10", "program": "dft", "energy_above_hull_meV_per_atom": 0, "magnetic_order": "none"}, "notes_on_the_results": {"notes": ["By Löwdin's projections, Sb's valence shell holds 1.57 s and 3.76 p electrons, of which the p orbital along the axis of Vzz holds 1.43 electrons, and the two across it 1.16 each on average. These counts move charge from anions to cations, so they compare only between sites with like neighbours, and to about 0.03 electron. In our tests such counts followed large changes of a gradient, but not always those of about 10%. In a few test crystals an s electron was worth about −19 mm/s of shift, and a p electron +1."]}, "run_times": {"this_property": ["r²SCAN+rVV10 single point with electric field gradients (12 atoms, 75 k-points): 52 s on 4 vCPUs (Intel Xeon).", "r²SCAN+rVV10 single point (12 atoms, 75 k-points): 60 s on 4 vCPUs (Intel Xeon).", "Together these used 7.5 vCPU-minutes."]}}